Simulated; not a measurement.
{"formula": "Ba2P2S6", "space_group": "P2_1/c", "property": "point defect", "of": {"defect": "As on S's site", "site": ["S", "4e", 0.3136, 0.5265, 0.2508]}, "method": {"name": "r²SCAN+rVV10 supercell at one k-point, searched from several starting structures in PBEsol, corrected for its size, and set against HSE06's band edges", "program": "VASP 6.6.1, with our DFT code for the band edges and the permittivity, and pydefect 0.10.1 for the correction", "known_error": "Twenty-four acceptors' levels were 0.26 eV from measured ones on average, and mostly too deep; formation energies were 0.5 eV off for Schottky and Frenkel pairs, nearly all in halides, and a like calculation of neutral oxygen vacancies was 0.8 eV off."}, "notes": ["Charges from +3 to −1 were calculated, in a supercell of 60 atoms whose images lie 10.1 Å apart. There, at one mean-value k-point, away from Γ, VASP relaxed 18 defect structures with PBEsol, and then, with r²SCAN+rVV10, the best at each charge that the defect held. A relaxation stops, often at its first step in the second functional, once it is predicted to gain under 4 meV more in the first or 8 meV in the second, and that gain is counted. One that runs out of steps may have up to 50 meV left. The size correction (after Kumagai and Oba) uses a static permittivity of 8.2 to 9.1 by axis. Of three sites it is on the one that is lowest at a charge of −1, by 0.05 and 0.16 eV in PBEsol. Its other charges were started only there, and on another site its levels may differ.", "The remaining notes are on the crystal's structure and ground state.", "The gap in r²SCAN+rVV10 is typically 20 to 30% too narrow, by our tests."], "caution": "Some of these results are doubtful; see the notes after them.", "structure": {"cell": {"a": 6.738, "b": 7.568, "c": 11.951, "beta": 123.17}, "sites": [["Ba", "4e", 0.2103, 0.0932, 0.2497], ["P", "4e", 0.1067, 0.6154, 0.061], ["S", "4e", 0.1369, 0.2054, 0.9622], ["S", "4e", 0.283, 0.7023, 0.9784], ["S", "4e", 0.3136, 0.5265, 0.2508]], "relaxed_in": "r²SCAN+rVV10", "starting_structure": "a measured one from the Crystallography Open Database"}, "values": {"host_band_gap_eV": 4.3, "stable_charges": [3, 2, 1, 0, -1], "transition_levels": [{"charges": "+3/+2", "above_valence_band_eV": 0.24, "below_conduction_band_eV": 4.06}, {"charges": "+2/+1", "above_valence_band_eV": 0.39, "below_conduction_band_eV": 3.91}, {"charges": "+1/0", "above_valence_band_eV": 1.04, "below_conduction_band_eV": 3.26}, {"charges": "0/-1", "above_valence_band_eV": 1.94, "below_conduction_band_eV": 2.36}], "formation_energy_with_fermi_level_at_valence_band_top_eV": {"+3": -0.29, "+2": -0.05, "+1": 0.34, "0": 1.38, "-1": 3.32}, "formation_energy_with_fermi_level_in_mid_gap_eV": 1.17, "growth_for_these_energies": {"favours_the_defect": "most", "chemical_potentials_from_elements_at_0_K_eV": {"As": 0.0, "S": -1.06}, "in_equilibrium_with": ["elemental As", "elemental P", "solid BaS from the Materials Project"]}, "unpaired_electrons": {"+3": 0, "+2": 1, "+1": 0, "0": 1, "-1": 0}, "capture_of_a_carrier": {"charge_before": 0, "captures": "electron", "zero_phonon_line_eV": 2.36, "relaxation_energy_eV": 0.47, "mean_phonon_energy_meV": 37, "huang_rhys_factor": 12.8, "classical_barrier_to_nonradiative_capture_eV": 1.93, "emission_peak_if_radiative_eV": 1.9, "emission_width_at_300_K_eV": 0.39}}, "ground_state": {"method": "r²SCAN+rVV10", "program": "our DFT code", "energy_above_hull_meV_per_atom": 0, "magnetic_order": "none"}, "notes_on_the_results": {"notes": ["Aligned by the mean electrostatic potential, HSE06's valence-band top lies 0.43 eV below r²SCAN+rVV10's, and its conduction-band bottom 0.29 eV above r²SCAN+rVV10's, whose gap is 3.57 eV with the supercell's settings. Unless it is said below, a deep level stays put while those edges move, so its depth changes by that edge's shift.", "At a charge of −1, it has 1 P at 2.16 Å, where S had 1 P at 2.02 Å. At a charge of 0, with one unpaired electron and 67% of the atoms' spin on one As, it has 1 P at 2.23 Å, where S had 1 P at 2.02 Å. At a charge of +1, it has 1 P at 2.23 Å and 1 S at 2.43 Å, where S had 1 P at 2.02 Å, and lies 0.6 Å off the site, and one S atom has moved 0.8 Å towards the defect's site. At a charge of +2, with one unpaired electron and 57% of the atoms' spin on one As, it has 2 S at 2.29 Å, where S had 1 P at 2.02 Å (of which 1 P is now 2.83 Å away), and lies 1.5 Å off the site, and one S atom has moved 1.2 Å towards the defect's site. At a charge of +3, it has 3 S at 2.28 to 2.43 Å, where S had 1 P at 2.02 Å (of which 1 P is now 3.56 Å away), and lies 2.1 Å off the site, and one S atom has moved 2.2 Å towards the defect's site.", "At a charge of 0 the defect can capture an electron from the conduction-band bottom, which frees 2.36 eV. The atoms then move, by 3.5 amu^½ Å in mass-weighted distance, and give 0.47 eV to phonons, so the emission peaks at 1.90 eV. Of that relaxation, 0.16 eV is the correction for the cell's size, mostly for the ions' polarisation beyond it. The motion and its forces are only those within the cell. By the forces that set off that motion, the phonons' mean energy is 37 meV, and so the Huang–Rhys factor is 13. That makes the band 0.31 eV wide at half its height in the cold, and 0.39 eV at 300 K. The two states' parabolas cross 1.9 eV up, which is the classical barrier to capture without light. Any error in HSE06's gap passes into these energies. Stiff modes rule the phonons' mean energy, so the Huang–Rhys factor is a lower bound. The electron is taken from its band's edge, though by this method it first traps itself in this crystal, by 0.58 eV, which would lower the zero-phonon line by as much. In our tests in GaN, this method's emission peaks were 0.15 to 0.9 eV too low.", "That near the valence-band top, and at so high a charge, (+3/+2) may not lie in the gap at all, given the error of the correction for the cell's size.", "With the Fermi level less than 0.10 eV above the valence-band top, or less than 0.98 eV below the conduction-band bottom, its energy is below zero, so it would form until it had pushed the Fermi level back.", "The level (+3/+2) lies inside r²SCAN's own valence band, and would leave the gap if it moved with that edge to HSE06's. The level (+2/+1) lies inside r²SCAN's own valence band, and would leave the gap if it moved with that edge to HSE06's. By this method, the last hole at a charge of +3 is bound hardly more deeply, if at all, than one that traps itself in the perfect crystal, which gains perhaps 0.21 eV with its self-interaction avoided. So it may belong or pass to the host, and that charge may not be stable. The charge +2 is stable by only 0.07 eV, which is within this method's error, so it may not be stable at all. At a charge of +3 it has moved so far that it is really an interstitial beside a vacancy. Only the nearest neighbours are listed, so longer bonds may be left out. HSE06 often makes so wide a gap too narrow, by a few tenths of an eV or, in the widest, by over 2 eV, so levels may lie further from one edge or both than is given, and one just inside the true gap may be missed. The edges' error also passes into the formation energies of charged states, and of those with a shallow or localised carrier."]}, "run_times": {"this_property": ["Our DFT code, r²SCAN single point (20 atoms, 24 k-points): 14 s on 4 vCPUs (AMD EPYC).", "Our DFT code, r²SCAN single point (20 atoms, 72 k-points): 11 s on 16 vCPUs (AMD EPYC).", "Our DFT code, r²SCAN single point with band energies, 2 runs (20 atoms, 24 k-points): 9 s (bands at 31 k-points) and 14 s (bands at 52 k-points) on 16 vCPUs (AMD EPYC).", "Our DFT code, r²SCAN single point with band energies (20 atoms, 36 k-points, bands at 4 k-points): 16 s on 4 vCPUs (AMD EPYC).", "Our DFT code, HSE06 single point with band energies (20 atoms, 12 k-points, bands at 5 k-points): 3.0 min on 16 vCPUs (AMD EPYC).", "Our DFT code, r²SCAN DFPT Γ-point phonons, permittivity and Born charges with their ground state (20 atoms, 24 k-points, further k-points of its own for the field's response): 62 s on 16 vCPUs (AMD EPYC).", "pydefect, finite-size charge corrections, 21 runs: 2 to 3 s each on 4 vCPUs, summing to 47 s.", "Its runs, timed or not, include those on the perfect crystal, and any on an element, but not those behind its hull of competing phases."]}}